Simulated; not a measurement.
{"material": "amorphous SiO₂/largely crystalline HfO₂ with an oxide layer of 75% Ce and 25% Gd", "family": "dipole layers between amorphous silica and largely crystalline hafnia", "design": {"dopant": "Ce", "codopant": "Gd", "share": 25}, "added_cations_1e14_per_cm2": {"Ce": 5.44, "Gd": 1.81}, "method": "Learned potentials made this structure. NEP89 quenched the two films, and PET-MAD relaxed them, and then, with every mass set to 25 u, melted the middle of the stack at 5000 K, held it at 3200 K for 4.5 ps, cooled it to 1400 K in 9 ps and then to 100 K, and relaxed it. r²SCAN in VASP at 420 eV (PAW, Γ point, dipole correction) then relaxed it for up to 12 steps, towards 0.12 eV/Å. Atoms tagged 0 stayed where the potentials put them, and those tagged 2 moved as one body. A threshold shift is the vacuum step of a blank, which is the same stack with a layer of HfO₂, less this stack's. The learned potential is poor for open 4f shells, so it melted Y in place of Gd, and only the DFT relaxation tells the two apart. There Gd is trivalent, with its 4f electrons held in the core, so their levels are left out of the gap. Our DFT code has no PAW file of Eu, Gd or Yb with 4f in the core, so VASP calculated these cells. The undoped ones are our DFT code's.", "check_against_measurements": "This method missed its check: for six elements, differences between mean shifts were 0.32 V off, where 0.25 was allowed and predicting no change gives 0.44. That supports a large change's direction, and not its size. The other quantities are unchecked. No measured shift was compared for Ce. Measured with Gd alone, in other stacks: about −0.35 V from a cap of unknown dose, though +0.11 V without the gate's silicon overlayer (Caraveo-Frescas et al., Applied Physics Letters, 2012).", "limits": "There is no silicon channel, gate metal or fixed charge, and the layer was put at the interface by hand. The potentials have no explicit long-range electrostatics. PET-MAD's energies favour large dipoles more than r²SCAN's do, so it probably exaggerates differences between layers. The slab's free faces can set its gap. The melt's height is fixed by an assumed volume for each oxide, which the added thickness mostly repeats.", "note": "This is one small glass. Its step scatters from glass to glass by 0.6 to 1.2 V, depending on the layer, so only the mean of many is a prediction. A state's shares are of its weight inside VASP's PAW spheres, and another division would give other shares.", "zero_of_the_shifts": "The blank only adds HfO₂ to HfO₂, which should shift nothing, yet its vacuum step lies 0.26 ± 0.05 V from that of the stack with no layer, for an unknown cause. So the zero of these shifts is unsure by about that much, and those from the blank were mostly more negative than the measured ones.", "threshold_shift_of_all_cells_V": {"mean": -0.508, "standard_error": 0.065, "cells": 121, "mean_from_the_stack_with_no_layer": -0.233}, "r2SCAN": {"vacuum_step_hafnia_less_silica_eV": -1.512, "slab_gap_eV": 1.708, "highest_filled_state_shares": {"O": 0.89, "Si": 0.0, "Hf": 0.02, "Gd": 0.01, "Ce": 0.08}, "lowest_empty_state_shares": {"O": 0.01, "Si": 0.0, "Hf": 0.0, "Gd": 0.0, "Ce": 0.99}, "threshold_shift_V": 0.13, "largest_force_left_eV_per_angstrom": 0.21, "dopants": {"Ce": {"effective_coordination_number": 4.56, "oxygen_bond_angstrom": 2.21, "share_of_its_oxygens_on_Si": 0.28, "share_of_its_oxygens_on_Hf": 0.52}, "Gd": {"effective_coordination_number": 5.46, "oxygen_bond_angstrom": 2.303, "share_of_its_oxygens_on_Si": 0.55, "share_of_its_oxygens_on_Hf": 0.0}}, "Si_O_Si_bridges": 42, "oxygens_on_one_Si": 12, "O_O_bonds": 0}, "structure_from_the_learned_potentials": {"cell_angstrom": [10.5, 10.5, 29.0], "elements": "O O O O O O O O Si O Si O O O Si O Si O O Si O Si O O Si Si Si O O O Si O O O Si O Si O O O Si O O O O O O O O Si Si Si Si O Si O O O O Si O O Si O Si O Si O O O Si Si Hf O O Hf Hf O O O O Hf O O O O O Hf O Hf O O O O Hf O O Hf O Hf O Hf O O O O O O Hf O O O O Hf Hf Hf O Hf O O Hf O O O Hf O Hf O O O Hf Hf O O Hf O Hf O O O Hf O Hf O O Gd O O Ce Ce O Ce O O Ce O Ce O O O O O O Gd O Ce O", "tags": "00101010110110110010100000011110010101010110100010100010111100111010101121212222121221211112112121121212221122221211212211212212212211211112121111111111111111111111111", "positions_angstrom": [[5.346, 7.885, 5.323], [6.791, 5.822, 5.724], [7.918, 1.9, 10.085], [0.037, 2.566, 6.539], [8.45, 3.602, 12.076], [3.437, 4.273, 7.958], [10.056, 4.093, 16.463], [1.665, 0.792, 5.571], [0.218, 5.166, 15.403], [9.793, 5.144, 13.976], [1.586, 2.216, 6.333], [9.17, 7.662, 9.798], [9.904, 0.33, 9.398], [2.336, 8.826, 7.069], [8.266, 0.543, 9.277], [1.746, 3.267, 9.855], [7.77, 0.373, 6.172], [4.191, 5.452, 5.699], [7.371, 4.482, 9.873], [1.474, 7.513, 7.546], [5.894, 2.728, 11.488], [8.383, 5.905, 5.993], [7.542, 0.557, 7.767], [5.347, 9.317, 7.519], [9.937, 8.491, 5.783], [5.214, 8.133, 8.634], [2.143, 9.734, 5.708], [0.711, 3.727, 12.356], [1.687, 4.542, 15.064], [4.009, 8.629, 9.592], [0.34, 10.462, 10.721], [5.153, 6.782, 7.719], [8.458, 3.424, 7.858], [5.548, 5.63, 14.274], [2.932, 2.97, 8.773], [4.265, 0.444, 11.06], [5.375, 6.476, 6.122], [7.631, 9.837, 10.136], [8.534, 5.994, 7.618], [0.308, 0.788, 16.389], [9.028, 3.075, 6.36], [9.551, 2.545, 14.231], [9.896, 5.164, 9.537], [8.937, 9.77, 5.872], [1.832, 9.945, 10.252], [9.098, 7.178, 5.246], [3.725, 9.862, 5.267], [1.899, 6.135, 6.766], [10.073, 9.607, 11.828], [8.52, 4.809, 8.728], [7.784, 8.242, 10.409], [2.922, 4.879, 6.527], [5.168, 9.394, 5.891], [10.449, 7.977, 7.237], [9.699, 3.715, 13.126], [0.84, 8.941, 5.004], [6.435, 7.724, 9.631], [1.656, 2.4, 18.226], [0.345, 6.64, 11.572], [1.555, 2.739, 11.374], [6.382, 10.398, 5.458], [2.355, 1.893, 7.719], [3.349, 9.586, 10.739], [4.253, 2.46, 9.509], [7.383, 3.187, 10.896], [8.192, 1.866, 5.664], [4.461, 2.055, 11.056], [2.261, 3.598, 5.735], [1.279, 7.106, 9.118], [8.988, 4.465, 5.508], [10.464, 6.644, 10.024], [5.582, 4.333, 15.232], [3.903, 2.379, 23.571], [1.435, 0.646, 20.266], [2.614, 4.132, 23.941], [5.788, 7.578, 18.409], [1.238, 4.13, 22.471], [0.116, 9.381, 22.174], [7.896, 5.874, 21.98], [7.89, 9.376, 21.98], [1.462, 4.062, 20.322], [3.9, 9.379, 23.572], [1.832, 7.604, 20.234], [5.369, 5.88, 22.173], [5.054, 7.629, 23.992], [6.753, 4.077, 20.351], [2.642, 9.379, 21.988], [8.426, 2.726, 16.349], [4.372, 6.226, 18.851], [0.21, 4.074, 18.564], [5.044, 0.472, 16.645], [7.86, 7.628, 23.932], [8.082, 0.877, 15.831], [3.4, 8.787, 12.123], [1.237, 7.632, 22.473], [9.33, 7.655, 19.989], [2.609, 0.629, 23.943], [2.706, 9.475, 19.872], [9.507, 2.349, 18.196], [3.906, 5.879, 23.569], [6.716, 0.744, 20.252], [6.489, 4.13, 22.466], [3.221, 6.929, 14.068], [10.3, 7.632, 23.996], [5.056, 4.129, 23.994], [2.612, 7.632, 23.944], [4.39, 2.321, 18.37], [6.884, 9.509, 18.278], [9.148, 9.379, 23.564], [2.646, 5.883, 21.988], [0.118, 2.381, 22.175], [5.364, 9.381, 22.176], [3.992, 4.081, 20.073], [9.15, 2.38, 23.564], [5.367, 0.446, 18.681], [2.887, 2.368, 19.862], [5.052, 0.63, 23.996], [5.498, 4.224, 18.653], [7.859, 0.632, 23.929], [10.299, 0.63, 23.993], [0.232, 0.59, 18.419], [3.941, 0.628, 20.138], [7.862, 4.132, 23.942], [6.777, 7.667, 20.276], [6.482, 0.631, 22.464], [7.892, 2.388, 21.981], [8.249, 9.372, 19.811], [0.121, 5.882, 22.18], [10.303, 4.128, 23.995], [4.393, 9.062, 18.845], [1.235, 0.63, 22.471], [9.15, 5.878, 23.567], [9.272, 0.628, 19.982], [0.174, 6.698, 15.905], [6.484, 7.631, 22.463], [9.529, 9.407, 18.107], [2.747, 5.733, 19.869], [9.562, 5.79, 18.332], [4.439, 3.335, 14.535], [2.644, 2.377, 21.989], [8.226, 5.881, 19.885], [5.366, 2.381, 22.175], [8.116, 2.388, 19.828], [9.302, 4.067, 20.081], [7.065, 3.72, 15.368], [9.777, 7.783, 13.071], [6.071, 7.761, 16.482], [0.739, 1.367, 11.497], [6.77, 9.557, 15.719], [3.439, 2.081, 16.156], [6.883, 5.792, 18.393], [10.071, 0.25, 14.587], [4.924, 4.403, 16.724], [0.804, 9.067, 14.204], [3.097, 5.012, 13.437], [5.304, 8.981, 14.077], [0.243, 7.551, 18.024], [1.618, 9.509, 18.205], [8.559, 9.089, 14.551], [2.748, 0.792, 14.865], [7.643, 7.767, 11.957], [1.6, 5.614, 18.246], [7.027, 2.731, 18.084], [2.969, 9.131, 14.214], [4.307, 5.781, 11.874], [5.367, 7.31, 12.788], [3.148, 2.69, 11.91]]}, "structure_after_r2SCAN": {"cell_angstrom": [10.5, 10.5, 29.0], "elements": "O O O O O O O O Si O Si O O O Si O Si O O Si O Si O O Si Si Si O O O Si O O O Si O Si O O O Si O O O O O O O O Si Si Si Si O Si O O O O Si O O Si O Si O Si O O O Si Si Hf O O Hf Hf O O O O Hf O O O O O Hf O Hf O O O O Hf O O Hf O Hf O Hf O O O O O O Hf O O O O Hf Hf Hf O Hf O O Hf O O O Hf O Hf O O O Hf Hf O O Hf O Hf O O O Hf O Hf O O Gd O O Ce Ce O Ce O O Ce O Ce O O O O O O Gd O Ce O", "tags": "00101010110110110010100000011110010101010110100010100010111100111010101121212222121221211112112121121212221122221211212211212212212211211112121111111111111111111111111", "positions_angstrom": [[5.346, 7.885, 5.323], [6.791, 5.822, 5.724], [7.867, 1.896, 10.056], [0.037, 2.566, 6.539], [8.406, 3.642, 11.964], [3.437, 4.273, 7.958], [10.052, 4.141, 16.217], [1.665, 0.792, 5.571], [0.236, 5.185, 15.172], [9.767, 5.174, 13.782], [1.586, 2.216, 6.333], [9.218, 7.662, 9.788], [9.895, 0.348, 9.386], [2.336, 8.826, 7.069], [8.256, 0.542, 9.269], [1.72, 3.249, 9.82], [7.77, 0.373, 6.172], [4.191, 5.452, 5.699], [7.309, 4.496, 9.81], [1.474, 7.513, 7.546], [5.863, 2.74, 11.464], [8.383, 5.905, 5.993], [7.542, 0.557, 7.767], [5.347, 9.317, 7.519], [9.937, 8.491, 5.783], [5.214, 8.133, 8.634], [2.143, 9.734, 5.708], [0.675, 3.744, 12.226], [1.704, 4.574, 14.832], [4.028, 8.606, 9.625], [0.347, 10.45, 10.68], [5.153, 6.782, 7.719], [8.458, 3.424, 7.858], [5.587, 5.6, 13.892], [2.932, 2.97, 8.773], [4.274, 0.432, 11.018], [5.375, 6.476, 6.122], [7.671, 9.828, 10.155], [8.534, 5.994, 7.618], [0.047, 0.975, 16.12], [9.028, 3.075, 6.36], [9.546, 2.582, 14.062], [9.887, 5.157, 9.552], [8.937, 9.77, 5.872], [1.834, 9.996, 10.145], [9.098, 7.178, 5.246], [3.725, 9.862, 5.267], [1.899, 6.135, 6.766], [10.142, 9.578, 11.821], [8.52, 4.809, 8.728], [7.831, 8.229, 10.401], [2.922, 4.879, 6.527], [5.168, 9.394, 5.891], [10.449, 7.977, 7.237], [9.673, 3.745, 12.958], [0.84, 8.941, 5.004], [6.451, 7.745, 9.635], [1.564, 2.459, 17.907], [0.432, 6.608, 11.553], [1.535, 2.716, 11.328], [6.382, 10.398, 5.458], [2.355, 1.893, 7.719], [3.316, 9.603, 10.707], [4.253, 2.452, 9.494], [7.324, 3.2, 10.825], [8.192, 1.866, 5.664], [4.446, 2.042, 11.038], [2.261, 3.598, 5.735], [1.299, 7.099, 9.111], [8.988, 4.465, 5.508], [10.499, 6.63, 10.022], [5.63, 4.33, 14.886], [3.826, 2.43, 23.199], [1.35, 0.697, 19.922], [2.537, 4.183, 23.569], [5.678, 7.617, 18.049], [1.16, 4.182, 22.099], [0.038, 9.432, 21.802], [7.818, 5.925, 21.608], [7.812, 9.427, 21.608], [1.387, 4.122, 19.98], [3.823, 9.43, 23.199], [1.748, 7.661, 19.848], [5.291, 5.931, 21.801], [4.977, 7.68, 23.62], [6.654, 4.132, 19.99], [2.564, 9.43, 21.616], [8.462, 2.7, 16.021], [4.279, 6.265, 18.478], [0.118, 4.135, 18.278], [4.83, 0.441, 16.292], [7.782, 7.679, 23.56], [7.924, 0.941, 15.426], [3.278, 8.852, 12.11], [1.16, 7.683, 22.1], [9.233, 7.72, 19.64], [2.532, 0.68, 23.57], [2.618, 9.535, 19.516], [9.417, 2.423, 17.926], [3.828, 5.93, 23.197], [6.616, 0.775, 19.89], [6.412, 4.182, 22.094], [3.354, 6.981, 13.95], [10.223, 7.683, 23.624], [4.979, 4.181, 23.621], [2.534, 7.683, 23.572], [4.313, 2.362, 18.009], [6.779, 9.551, 17.915], [9.071, 9.43, 23.191], [2.568, 5.934, 21.615], [0.041, 2.432, 21.803], [5.287, 9.432, 21.804], [3.902, 4.129, 19.678], [9.073, 2.431, 23.192], [5.262, 0.478, 18.319], [2.807, 2.422, 19.507], [4.974, 0.681, 23.623], [5.435, 4.263, 18.291], [7.781, 0.683, 23.556], [10.221, 0.681, 23.62], [0.119, 0.656, 18.108], [3.847, 0.679, 19.758], [7.784, 4.184, 23.569], [6.689, 7.724, 19.915], [6.404, 0.682, 22.091], [7.815, 2.439, 21.608], [8.134, 9.436, 19.462], [0.044, 5.933, 21.808], [10.226, 4.18, 23.622], [4.294, 9.094, 18.513], [1.158, 0.682, 22.098], [9.073, 5.929, 23.194], [9.166, 0.68, 19.65], [0.151, 6.752, 15.553], [6.407, 7.682, 22.09], [9.436, 9.467, 17.79], [2.675, 5.781, 19.508], [9.483, 5.854, 18.014], [4.492, 3.303, 14.218], [2.566, 2.428, 21.617], [8.128, 5.94, 19.531], [5.288, 2.432, 21.803], [8.009, 2.445, 19.487], [9.195, 4.136, 19.761], [7.126, 3.78, 15.087], [9.88, 7.651, 13.181], [5.864, 7.821, 16.127], [0.723, 1.344, 11.503], [6.771, 9.606, 15.421], [3.383, 2.198, 15.836], [6.796, 5.853, 18.041], [10.133, 0.27, 14.23], [4.908, 4.443, 16.354], [0.894, 9.066, 14.202], [3.104, 5.097, 13.186], [5.4, 9.126, 13.734], [0.164, 7.624, 17.74], [1.528, 9.594, 17.847], [8.643, 9.112, 14.401], [2.515, 0.919, 14.599], [7.673, 7.713, 11.93], [1.51, 5.663, 17.909], [6.942, 2.76, 17.751], [3.099, 9.2, 14.273], [4.184, 5.902, 11.605], [5.365, 7.38, 12.522], [3.115, 2.661, 11.862]]}, "run_times": ["melt and quench of 2 cells with the learned potential PET-MAD, 64 runs (167 atoms): 2,707 to 6,148 s each on 4 vCPUs (AMD EPYC, Intel Xeon).", "r²SCAN relaxation in VASP, 127 runs (167 atoms): 1,610 to 22,745 s each on 16 vCPUs (AMD EPYC, Intel Xeon).", "HSE06 single point in VASP, 4 runs (167 atoms): 1,684 to 2,945 s each on 16 vCPUs (AMD EPYC, Intel Xeon).", "r²SCAN relaxation in VASP, with no result as it passed its time limit: 24,004 s on 16 vCPUs (Intel Xeon)."]}